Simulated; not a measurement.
{"material": "amorphous Ta₀.₈Mg₀.₂O₁.₃₄N₀.₅₇ on GaN", "family": "amorphous insulators on GaN and silicon carbide", "design": {"channel": "GaN", "host": "Ta", "guest": "Mg", "share": 0.2, "nitrogen": 0.3}, "what": "one periodic stack of amorphous Ta₀.₈Mg₀.₂O₁.₃₄N₀.₅₇ and GaN(0001), with two interfaces", "formula": "Ga120Mg8Ta30H18N144O56", "method": "Quenched from the melt with the learned potential PET-MAD, and partly relaxed in r²SCAN with the channel's inner planes held. The barriers use this stack's line-up, HSE06 edges for the channel, and dielectric-dependent PBE0 edges for the vibrating glass. The channel is two mirrored halves, whose backs are capped with hydrogen and face each other across a gap.", "check_against_measurements": {"summary": "Barriers for holes were compared with 18 photoemission values from three groups, mostly of simple oxides on GaN. A change of insulator within one group's values was 0.63 eV off, against 1.03 eV for predicting no change, but among the metal oxides alone it was hardly better than predicting no change. Barriers for electrons failed the same check (1.6 eV off, no better than no change), and oxynitrides, the interface's own dipole and the other properties are unchecked.", "properties": {"barrier for holes": {"bar": "missed, with an error in a change of 0.63 eV, where 0.5 was allowed and predicting no change gives 1.03", "least_change_taken_as_resolved": "0.65 eV"}}, "failed": {"barrier for electrons": "an error in a change of 1.63 eV, against a bar of 0.50 and 1.60 for predicting no change"}}, "known_limit": "Against 12 measured cases on GaN and SiC, ten of this method's conduction edges were within about 0.8 eV, as often high as low. MgO's was about 3 eV too low, and that of an oxide of Al and Ti 1.5 eV too high. So a change in the barrier for electrons between insulators was no better than predicting none.", "caveats": ["By our own rule, a cell is partly crystallised if its cations' strongest Bragg peak is over half a perfect crystal's. Glassy ones have 0.15 to 0.4 of it, and some lie between.", "The hybrid's gaps of these glasses can miss those of real films by about 2 eV either way. Silica's is 9.9 eV against a measured 8.9 (Afanas'ev and Stesmans, 2000), and MgO's barriers on GaN are 2.3 eV for holes and 0.1 for electrons, against a measured 1.2 and 2.8 (Supardan and colleagues, 2019)."], "against_photoemission": "This very pair wasn't compared. In the check's Ta₂O₅ on GaN, the insulator's conduction edge over the channel's valence edge is 0.78 eV above one group's measured value, and the barrier for holes is 0.44 eV above one group's measured value. Nitrogen moves the valence edge, and this design may miss by another amount.", "quench_ps": 14.1, "partly_crystallised": false, "strongest_bragg_peak_of_the_cations": 0.289, "barriers_ev": {"electrons": 0.697, "holes": 0.066}, "r2scan_gap_at_one_k_point_ev": 2.124, "largest_force_left_ev_angstrom": 0.265, "structure_from_learned_potential": {"lattice_angstrom": [[9.567, 5.524, 0.0], [-9.567, 5.524, 0.0], [0.0, 0.0, 45.489]], "sites_fractional": [["Ga", 0.003, 0.5052, 0.612], ["Ga", 0.1654, 0.8344, 0.6185], ["Ga", 0.002, 0.0029, 0.6139], ["Ga", 0.1694, 0.335, 0.6158], ["Ga", 0.3357, 0.6692, 0.6155], ["Ga", 0.3355, 0.1684, 0.6151], ["Ga", 0.5002, 0.4997, 0.6196], ["Ga", 0.6717, 0.8477, 0.6187], ["Ga", 0.4969, 0.0008, 0.616], ["Ga", 0.6698, 0.3357, 0.6146], ["Ga", 0.8292, 0.6721, 0.6203], ["Ga", 0.8398, 0.1771, 0.6192], ["N", 0.1721, 0.6743, 0.602], ["N", 0.3298, 0.9996, 0.602], ["N", 0.1697, 0.1693, 0.6012], ["N", 0.3369, 0.5018, 0.6029], ["N", 0.5035, 0.8371, 0.6025], ["N", 0.5024, 0.3367, 0.6022], ["N", 0.6646, 0.6737, 0.6054], ["N", 0.8359, 0.0083, 0.6032], ["N", 0.6686, 0.1671, 0.6032], ["N", 0.8326, 0.5079, 0.6029], ["N", 0.9971, 0.8308, 0.6036], ["N", 0.0036, 0.336, 0.6016], ["Ga", 0.1686, 0.6691, 0.5592], ["Ga", 0.3325, 0.9995, 0.5595], ["Ga", 0.1675, 0.1673, 0.5589], ["Ga", 0.3344, 0.5, 0.56], ["Ga", 0.5012, 0.8339, 0.5598], ["Ga", 0.4999, 0.3341, 0.5595], ["Ga", 0.6663, 0.6677, 0.5612], ["Ga", 0.8327, 0.001, 0.56], ["Ga", 0.6672, 0.1661, 0.56], ["Ga", 0.8324, 0.5018, 0.5596], ["Ga", 0.9995, 0.8318, 0.5602], ["Ga", 0.0002, 0.3321, 0.5592], ["N", 0.0, 0.5, 0.5456], ["N", 0.1667, 0.8333, 0.5456], ["N", 0.0, 0.0, 0.5456], ["N", 0.1667, 0.3333, 0.5456], ["N", 0.3333, 0.6667, 0.5456], ["N", 0.3333, 0.1667, 0.5456], ["N", 0.5, 0.5, 0.5456], ["N", 0.6667, 0.8333, 0.5456], ["N", 0.5, 0.0, 0.5456], ["N", 0.6667, 0.3333, 0.5456], ["N", 0.8333, 0.6667, 0.5456], ["N", 0.8333, 0.1667, 0.5456], ["Ga", 0.0, 0.5, 0.5026], ["Ga", 0.1667, 0.8333, 0.5026], ["Ga", 0.0, 0.0, 0.5026], ["Ga", 0.1667, 0.3333, 0.5026], ["Ga", 0.3333, 0.6667, 0.5026], ["Ga", 0.3333, 0.1667, 0.5026], ["Ga", 0.5, 0.5, 0.5026], ["Ga", 0.6667, 0.8333, 0.5026], ["Ga", 0.5, 0.0, 0.5026], ["Ga", 0.6667, 0.3333, 0.5026], ["Ga", 0.8333, 0.6667, 0.5026], ["Ga", 0.8333, 0.1667, 0.5026], ["N", 0.1667, 0.6667, 0.4885], ["N", 0.3333, 1.0, 0.4885], ["N", 0.1667, 0.1667, 0.4885], ["N", 0.3333, 0.5, 0.4885], ["N", 0.5, 0.8333, 0.4885], ["N", 0.5, 0.3333, 0.4885], ["N", 0.6667, 0.6667, 0.4885], ["N", 0.8333, 1.0, 0.4885], ["N", 0.6667, 0.1667, 0.4885], ["N", 0.8333, 0.5, 0.4885], ["N", 0.0, 0.8333, 0.4885], ["N", 1.0, 0.3333, 0.4885], ["Ga", 0.1667, 0.6667, 0.4455], ["Ga", 0.3333, 1.0, 0.4455], ["Ga", 0.1667, 0.1667, 0.4455], ["Ga", 0.3333, 0.5, 0.4455], ["Ga", 0.5, 0.8333, 0.4455], ["Ga", 0.5, 0.3333, 0.4455], ["Ga", 0.6667, 0.6667, 0.4455], ["Ga", 0.8333, 1.0, 0.4455], ["Ga", 0.6667, 0.1667, 0.4455], ["Ga", 0.8333, 0.5, 0.4455], ["Ga", 0.0, 0.8333, 0.4455], ["Ga", 1.0, 0.3333, 0.4455], ["N", 0.0, 0.5, 0.4314], ["N", 0.1667, 0.8333, 0.4314], ["N", 0.0, 0.0, 0.4314], ["N", 0.1667, 0.3333, 0.4314], ["N", 0.3333, 0.6667, 0.4314], ["N", 0.3333, 0.1667, 0.4314], ["N", 0.5, 0.5, 0.4314], ["N", 0.6667, 0.8333, 0.4314], ["N", 0.5, 0.0, 0.4314], ["N", 0.6667, 0.3333, 0.4314], ["N", 0.8333, 0.6667, 0.4314], ["N", 0.8333, 0.1667, 0.4314], ["Ga", 0.0, 0.5, 0.3884], ["Ga", 0.1667, 0.8333, 0.3884], ["Ga", 0.0, 0.0, 0.3884], ["Ga", 0.1667, 0.3333, 0.3884], ["Ga", 0.3333, 0.6667, 0.3884], ["Ga", 0.3333, 0.1667, 0.3884], ["Ga", 0.5, 0.5, 0.3884], ["Ga", 0.6667, 0.8333, 0.3884], ["Ga", 0.5, 0.0, 0.3884], ["Ga", 0.6667, 0.3333, 0.3884], ["Ga", 0.8333, 0.6667, 0.3884], ["Ga", 0.8333, 0.1667, 0.3884], ["N", 0.1667, 0.6667, 0.3743], ["N", 0.3333, 1.0, 0.3743], ["N", 0.1667, 0.1667, 0.3743], ["N", 0.3333, 0.5, 0.3743], ["N", 0.5, 0.8333, 0.3743], ["N", 0.5, 0.3333, 0.3743], ["N", 0.6667, 0.6667, 0.3743], ["N", 0.8333, 1.0, 0.3743], ["N", 0.6667, 0.1667, 0.3743], ["N", 0.8333, 0.5, 0.3743], ["N", 0.0, 0.8333, 0.3743], ["N", 1.0, 0.3333, 0.3743], ["H", 0.3333, 1.0, 0.3519], ["H", 0.1667, 0.1667, 0.3519], ["H", 0.3333, 0.5, 0.3519], ["H", 0.5, 0.8333, 0.3519], ["H", 0.6667, 0.6667, 0.3519], ["H", 0.6667, 0.1667, 0.3519], ["H", 0.8333, 0.5, 0.3519], ["H", 0.0, 0.8333, 0.3519], ["H", 1.0, 0.3333, 0.3519], ["Ga", 0.0002, 0.5002, 0.0017], ["Ga", 0.1653, 0.8294, 0.0025], ["Ga", 0.0013, 0.0016, 0.0001], ["Ga", 0.1665, 0.3355, 0.9986], ["Ga", 0.3357, 0.6666, 1.0], ["Ga", 0.3355, 0.1672, 0.0006], ["Ga", 0.4994, 0.4999, 0.9962], ["Ga", 0.6636, 0.8328, 0.999], ["Ga", 0.4997, 0.9987, 0.999], ["Ga", 0.6618, 0.3295, 0.9982], ["Ga", 0.8301, 0.6654, 0.0013], ["Ga", 0.8344, 0.1677, 0.0001], ["N", 0.1677, 0.6648, 0.0152], ["N", 0.334, 0.9985, 0.0143], ["N", 0.1686, 0.1693, 0.0138], ["N", 0.3344, 0.4978, 0.0136], ["N", 0.4994, 0.8345, 0.0142], ["N", 0.4999, 0.3348, 0.0133], ["N", 0.6645, 0.6672, 0.0133], ["N", 0.8328, 0.9984, 0.0136], ["N", 0.6664, 0.1667, 0.0134], ["N", 0.8296, 0.4961, 0.0135], ["N", 0.9971, 0.833, 0.0147], ["N", 0.9989, 0.3334, 0.0144], ["Ga", 0.1674, 0.6663, 0.0576], ["Ga", 0.3343, 0.0002, 0.0572], ["Ga", 0.1673, 0.1676, 0.0568], ["Ga", 0.3339, 0.4993, 0.0563], ["Ga", 0.5, 0.8337, 0.0569], ["Ga", 0.5004, 0.3345, 0.0564], ["Ga", 0.6654, 0.6665, 0.0564], ["Ga", 0.833, 0.9993, 0.0567], ["Ga", 0.6666, 0.1669, 0.0565], ["Ga", 0.8324, 0.4988, 0.0569], ["Ga", 0.9993, 0.8336, 0.0574], ["Ga", 0.0002, 0.3331, 0.0572], ["N", 0.0, 0.5, 0.0712], ["N", 0.1667, 0.8333, 0.0712], ["N", 0.0, 0.0, 0.0712], ["N", 0.1667, 0.3333, 0.0712], ["N", 0.3333, 0.6667, 0.0712], ["N", 0.3333, 0.1667, 0.0712], ["N", 0.5, 0.5, 0.0712], ["N", 0.6667, 0.8333, 0.0712], ["N", 0.5, 0.0, 0.0712], ["N", 0.6667, 0.3333, 0.0712], ["N", 0.8333, 0.6667, 0.0712], ["N", 0.8333, 0.1667, 0.0712], ["Ga", 0.0, 0.5, 0.1142], ["Ga", 0.1667, 0.8333, 0.1142], ["Ga", 0.0, 0.0, 0.1142], ["Ga", 0.1667, 0.3333, 0.1142], ["Ga", 0.3333, 0.6667, 0.1142], ["Ga", 0.3333, 0.1667, 0.1142], ["Ga", 0.5, 0.5, 0.1142], ["Ga", 0.6667, 0.8333, 0.1142], ["Ga", 0.5, 0.0, 0.1142], ["Ga", 0.6667, 0.3333, 0.1142], ["Ga", 0.8333, 0.6667, 0.1142], ["Ga", 0.8333, 0.1667, 0.1142], ["N", 0.1667, 0.6667, 0.1283], ["N", 0.3333, 1.0, 0.1283], ["N", 0.1667, 0.1667, 0.1283], ["N", 0.3333, 0.5, 0.1283], ["N", 0.5, 0.8333, 0.1283], ["N", 0.5, 0.3333, 0.1283], ["N", 0.6667, 0.6667, 0.1283], ["N", 0.8333, 1.0, 0.1283], ["N", 0.6667, 0.1667, 0.1283], ["N", 0.8333, 0.5, 0.1283], ["N", 0.0, 0.8333, 0.1283], ["N", 1.0, 0.3333, 0.1283], ["Ga", 0.1667, 0.6667, 0.1713], ["Ga", 0.3333, 1.0, 0.1713], ["Ga", 0.1667, 0.1667, 0.1713], ["Ga", 0.3333, 0.5, 0.1713], ["Ga", 0.5, 0.8333, 0.1713], ["Ga", 0.5, 0.3333, 0.1713], ["Ga", 0.6667, 0.6667, 0.1713], ["Ga", 0.8333, 1.0, 0.1713], ["Ga", 0.6667, 0.1667, 0.1713], ["Ga", 0.8333, 0.5, 0.1713], ["Ga", 0.0, 0.8333, 0.1713], ["Ga", 1.0, 0.3333, 0.1713], ["N", 0.0, 0.5, 0.1854], ["N", 0.1667, 0.8333, 0.1854], ["N", 0.0, 0.0, 0.1854], ["N", 0.1667, 0.3333, 0.1854], ["N", 0.3333, 0.6667, 0.1854], ["N", 0.3333, 0.1667, 0.1854], ["N", 0.5, 0.5, 0.1854], ["N", 0.6667, 0.8333, 0.1854], ["N", 0.5, 0.0, 0.1854], ["N", 0.6667, 0.3333, 0.1854], ["N", 0.8333, 0.6667, 0.1854], ["N", 0.8333, 0.1667, 0.1854], ["Ga", 0.0, 0.5, 0.2284], ["Ga", 0.1667, 0.8333, 0.2284], ["Ga", 0.0, 0.0, 0.2284], ["Ga", 0.1667, 0.3333, 0.2284], ["Ga", 0.3333, 0.6667, 0.2284], ["Ga", 0.3333, 0.1667, 0.2284], ["Ga", 0.5, 0.5, 0.2284], ["Ga", 0.6667, 0.8333, 0.2284], ["Ga", 0.5, 0.0, 0.2284], ["Ga", 0.6667, 0.3333, 0.2284], ["Ga", 0.8333, 0.6667, 0.2284], ["Ga", 0.8333, 0.1667, 0.2284], ["N", 0.1667, 0.6667, 0.2424], ["N", 0.3333, 1.0, 0.2424], ["N", 0.1667, 0.1667, 0.2424], ["N", 0.3333, 0.5, 0.2424], ["N", 0.5, 0.8333, 0.2424], ["N", 0.5, 0.3333, 0.2424], ["N", 0.6667, 0.6667, 0.2424], ["N", 0.8333, 1.0, 0.2424], ["N", 0.6667, 0.1667, 0.2424], ["N", 0.8333, 0.5, 0.2424], ["N", 0.0, 0.8333, 0.2424], ["N", 1.0, 0.3333, 0.2424], ["H", 0.3333, 1.0, 0.2649], ["H", 0.1667, 0.1667, 0.2649], ["H", 0.3333, 0.5, 0.2649], ["H", 0.5, 0.8333, 0.2649], ["H", 0.6667, 0.6667, 0.2649], ["H", 0.6667, 0.1667, 0.2649], ["H", 0.8333, 0.5, 0.2649], ["H", 0.0, 0.8333, 0.2649], ["H", 1.0, 0.3333, 0.2649], ["O", 0.277, 0.487, 0.9077], ["Ta", 0.3128, 0.98, 0.6842], ["Ta", 0.812, 0.0813, 0.6919], ["Mg", 0.5103, 0.661, 0.9351], ["N", 0.0206, 0.8293, 0.9101], ["O", 0.8533, 0.2452, 0.7171], ["O", 0.5828, 0.4104, 0.8317], ["O", 0.6603, 0.4913, 0.7737], ["O", 0.3741, 0.4634, 0.7911], ["O", 0.9826, 0.3281, 0.8979], ["Ta", 0.9528, 0.4081, 0.6854], ["Ta", 0.8198, 0.3372, 0.8876], ["Ta", 0.978, 0.6569, 0.9369], ["N", 0.1342, 0.819, 0.9613], ["N", 0.0596, 0.2722, 0.7641], ["N", 0.0384, 0.035, 0.9578], ["O", 0.7211, 0.2057, 0.8524], ["O", 0.6139, 0.4436, 0.71], ["O", 0.902, 0.5316, 0.702], ["Mg", 0.7814, 0.5163, 0.7398], ["N", 0.6636, 0.1425, 0.9096], ["O", 0.8798, 0.3049, 0.8058], ["O", 0.3498, 0.7575, 0.8119], ["O", 0.0924, 0.314, 0.8388], ["O", 0.256, 0.5581, 0.856], ["Ta", 0.5448, 0.0193, 0.7431], ["O", 0.1279, 0.4827, 0.7022], ["N", 0.5529, 0.6545, 0.8362], ["N", 0.6307, 0.7244, 0.7818], ["N", 0.1892, 0.0256, 0.7061], ["N", 0.8613, 0.2103, 0.6607], ["Mg", 0.1805, 0.2826, 0.8026], ["O", 0.451, 0.9603, 0.655], ["O", 0.5209, 0.5134, 0.9565], ["N", 0.3208, 0.0076, 0.9106], ["Ta", 0.7039, 0.1159, 0.8161], ["O", 0.1213, 0.1941, 0.9005], ["N", 0.6936, 0.1509, 0.7683], ["Ta", 0.8046, 0.8328, 0.7531], ["O", 0.8094, 0.6925, 0.6619], ["O", 0.7031, 0.6714, 0.9087], ["N", 0.4983, 0.8487, 0.7578], ["O", 0.2544, 0.5935, 0.7591], ["O", 0.8415, 0.4898, 0.9142], ["O", 0.616, 0.0091, 0.7037], ["Ta", 0.8919, 0.292, 0.7636], ["Ta", 0.2144, 0.8391, 0.8894], ["Mg", 0.0297, 0.4458, 0.8324], ["O", 0.7745, 0.9532, 0.7316], ["O", 0.8017, 0.0221, 0.8044], ["Mg", 0.3046, 0.4861, 0.685], ["O", 0.5023, 0.747, 0.8962], ["N", 0.7994, 0.7087, 0.7239], ["O", 0.6152, 0.9151, 0.8402], ["O", 0.506, 0.039, 0.809], ["O", 0.0197, 0.5281, 0.9598], ["O", 0.3503, 0.8425, 0.704], ["Ta", 0.6505, 0.6189, 0.6902], ["O", 0.1357, 0.8699, 0.8536], ["Ta", 0.1827, 0.5222, 0.9388], ["N", 0.5206, 0.6807, 0.7002], ["Ta", 0.8501, 0.8365, 0.8964], ["Ta", 0.1837, 0.9486, 0.7559], ["N", 0.863, 0.8497, 0.8529], ["Ta", 0.6935, 0.0113, 0.9357], ["O", 0.0188, 0.0199, 0.6539], ["N", 0.8319, 0.9907, 0.9112], ["O", 0.1458, 0.6648, 0.9112], ["O", 0.3779, 0.1081, 0.8451], ["O", 0.0117, 0.5088, 0.6513], ["N", 0.3337, 0.6482, 0.959], ["Ta", 0.4873, 0.8176, 0.6814], ["Ta", 0.7171, 0.83, 0.8232], ["O", 0.5252, 0.0179, 0.9576], ["Ta", 0.1811, 0.3579, 0.8761], ["Mg", 0.979, 0.7464, 0.6937], ["Ta", 0.0072, 0.1646, 0.9359], ["O", 0.9101, 0.4677, 0.8588], ["O", 0.3754, 0.016, 0.7523], ["Ta", 0.3298, 0.9262, 0.8258], ["O", 0.0113, 0.973, 0.7515], ["N", 0.5149, 0.4743, 0.6609], ["Ta", 0.5242, 0.3073, 0.6785], ["O", 0.9325, 0.473, 0.7557], ["O", 0.36, 0.6683, 0.6558], ["O", 0.1926, 0.3235, 0.6561], ["N", 0.13, 0.3383, 0.9573], ["O", 0.881, 0.8269, 0.7963], ["N", 0.5585, 0.3122, 0.8978], ["N", 0.1727, 0.8903, 0.7973], ["Ta", 0.5608, 0.5257, 0.8011], ["O", 0.4846, 0.1469, 0.7024], ["O", 0.2589, 0.306, 0.7097], ["Ta", 0.0323, 0.9142, 0.8244], ["Ta", 0.5212, 0.1625, 0.9292], ["Ta", 0.4407, 0.7226, 0.8587], ["Ta", 0.4701, 0.287, 0.861], ["Ta", 0.1658, 0.1512, 0.6767], ["O", 0.2497, 0.1627, 0.7649], ["Ta", 0.4115, 0.6869, 0.7808], ["O", 0.3394, 0.1354, 0.9597], ["O", 0.6685, 0.3238, 0.6559], ["O", 0.1557, 0.8405, 0.6599], ["Ta", 0.1284, 0.1832, 0.7398], ["O", 0.6293, 0.313, 0.9572], ["O", 0.1128, 0.0973, 0.8205], ["Mg", 0.1184, 0.6078, 0.7354], ["O", 0.3357, 0.3427, 0.8622], ["O", 0.1002, 0.7776, 0.7348], ["N", 0.3536, 0.8492, 0.8631], ["O", 0.6788, 0.9048, 0.6605], ["Mg", 0.6552, 0.4878, 0.9329], ["N", 0.3382, 0.1598, 0.6577], ["O", 0.9983, 0.1197, 0.7036], ["Ta", 0.1731, 0.9829, 0.9417], ["N", 0.8377, 0.1481, 0.9583], ["O", 0.8313, 0.6406, 0.9602], ["O", 0.6389, 0.8383, 0.9582]]}, "structure_after_r2scan": {"lattice_angstrom": [[9.567, 5.524, 0.0], [-9.567, 5.524, 0.0], [0.0, 0.0, 45.489]], "sites_fractional": [["Ga", 0.0023, 0.5028, 0.6124], ["Ga", 0.1647, 0.8317, 0.6182], ["Ga", 0.9994, 0.0012, 0.6152], ["Ga", 0.1687, 0.3332, 0.6158], ["Ga", 0.3348, 0.6661, 0.6156], ["Ga", 0.3349, 0.1653, 0.6154], ["Ga", 0.4997, 0.4964, 0.6197], ["Ga", 0.6711, 0.8431, 0.6175], ["Ga", 0.4963, 0.9977, 0.6157], ["Ga", 0.669, 0.3329, 0.6149], ["Ga", 0.829, 0.6693, 0.6204], ["Ga", 0.8387, 0.1743, 0.6187], ["N", 0.1715, 0.6719, 0.602], ["N", 0.3293, 0.997, 0.602], ["N", 0.1682, 0.1661, 0.6018], ["N", 0.3367, 0.4994, 0.6029], ["N", 0.5026, 0.8338, 0.6023], ["N", 0.5015, 0.3335, 0.6023], ["N", 0.6645, 0.6699, 0.6051], ["N", 0.8349, 0.0058, 0.6028], ["N", 0.6676, 0.1648, 0.603], ["N", 0.832, 0.5053, 0.603], ["N", 0.9966, 0.8306, 0.6041], ["N", 0.0033, 0.3344, 0.6015], ["Ga", 0.1685, 0.6687, 0.5593], ["Ga", 0.3324, 0.9993, 0.5595], ["Ga", 0.1671, 0.1667, 0.5593], ["Ga", 0.3343, 0.4997, 0.56], ["Ga", 0.5008, 0.8334, 0.5596], ["Ga", 0.4998, 0.3338, 0.5597], ["Ga", 0.6662, 0.6669, 0.5611], ["Ga", 0.8331, 0.001, 0.5599], ["Ga", 0.6671, 0.166, 0.5599], ["Ga", 0.8324, 0.5016, 0.5598], ["Ga", 0.9993, 0.8321, 0.5605], ["Ga", 0.0003, 0.3322, 0.5592], ["N", 0.0, 0.5, 0.5456], ["N", 0.1667, 0.8333, 0.5456], ["N", 0.0, 0.0, 0.5456], ["N", 0.1667, 0.3333, 0.5456], ["N", 0.3333, 0.6667, 0.5456], ["N", 0.3333, 0.1667, 0.5456], ["N", 0.5, 0.5, 0.5456], ["N", 0.6667, 0.8333, 0.5456], ["N", 0.5, 0.0, 0.5456], ["N", 0.6667, 0.3333, 0.5456], ["N", 0.8333, 0.6667, 0.5456], ["N", 0.8333, 0.1667, 0.5456], ["Ga", 0.0, 0.5, 0.5026], ["Ga", 0.1667, 0.8333, 0.5026], ["Ga", 0.0, 0.0, 0.5026], ["Ga", 0.1667, 0.3333, 0.5026], ["Ga", 0.3333, 0.6667, 0.5026], ["Ga", 0.3333, 0.1667, 0.5026], ["Ga", 0.5, 0.5, 0.5026], ["Ga", 0.6667, 0.8333, 0.5026], ["Ga", 0.5, 0.0, 0.5026], ["Ga", 0.6667, 0.3333, 0.5026], ["Ga", 0.8333, 0.6667, 0.5026], ["Ga", 0.8333, 0.1667, 0.5026], ["N", 0.1667, 0.6667, 0.4885], ["N", 0.3333, 1.0, 0.4885], ["N", 0.1667, 0.1667, 0.4885], ["N", 0.3333, 0.5, 0.4885], ["N", 0.5, 0.8333, 0.4885], ["N", 0.5, 0.3333, 0.4885], ["N", 0.6667, 0.6667, 0.4885], ["N", 0.8333, 1.0, 0.4885], ["N", 0.6667, 0.1667, 0.4885], ["N", 0.8333, 0.5, 0.4885], ["N", 0.0, 0.8333, 0.4885], ["N", 1.0, 0.3333, 0.4885], ["Ga", 0.1667, 0.6667, 0.4455], ["Ga", 0.3333, 1.0, 0.4455], ["Ga", 0.1667, 0.1667, 0.4455], ["Ga", 0.3333, 0.5, 0.4455], ["Ga", 0.5, 0.8333, 0.4455], ["Ga", 0.5, 0.3333, 0.4455], ["Ga", 0.6667, 0.6667, 0.4455], ["Ga", 0.8333, 1.0, 0.4455], ["Ga", 0.6667, 0.1667, 0.4455], ["Ga", 0.8333, 0.5, 0.4455], ["Ga", 0.0, 0.8333, 0.4455], ["Ga", 1.0, 0.3333, 0.4455], ["N", 0.0, 0.5, 0.4314], ["N", 0.1667, 0.8333, 0.4314], ["N", 0.0, 0.0, 0.4314], ["N", 0.1667, 0.3333, 0.4314], ["N", 0.3333, 0.6667, 0.4314], ["N", 0.3333, 0.1667, 0.4314], ["N", 0.5, 0.5, 0.4314], ["N", 0.6667, 0.8333, 0.4314], ["N", 0.5, 0.0, 0.4314], ["N", 0.6667, 0.3333, 0.4314], ["N", 0.8333, 0.6667, 0.4314], ["N", 0.8333, 0.1667, 0.4314], ["Ga", 0.0, 0.5, 0.3884], ["Ga", 0.1667, 0.8333, 0.3884], ["Ga", 0.0, 0.0, 0.3884], ["Ga", 0.1667, 0.3333, 0.3884], ["Ga", 0.3333, 0.6667, 0.3884], ["Ga", 0.3333, 0.1667, 0.3884], ["Ga", 0.5, 0.5, 0.3884], ["Ga", 0.6667, 0.8333, 0.3884], ["Ga", 0.5, 0.0, 0.3884], ["Ga", 0.6667, 0.3333, 0.3884], ["Ga", 0.8333, 0.6667, 0.3884], ["Ga", 0.8333, 0.1667, 0.3884], ["N", 0.1667, 0.6667, 0.3743], ["N", 0.3333, 1.0, 0.3743], ["N", 0.1667, 0.1667, 0.3743], ["N", 0.3333, 0.5, 0.3743], ["N", 0.5, 0.8333, 0.3743], ["N", 0.5, 0.3333, 0.3743], ["N", 0.6667, 0.6667, 0.3743], ["N", 0.8333, 1.0, 0.3743], ["N", 0.6667, 0.1667, 0.3743], ["N", 0.8333, 0.5, 0.3743], ["N", 0.0, 0.8333, 0.3743], ["N", 1.0, 0.3333, 0.3743], ["H", 0.3333, 1.0, 0.3519], ["H", 0.1667, 0.1667, 0.3519], ["H", 0.3333, 0.5, 0.3519], ["H", 0.5, 0.8333, 0.3519], ["H", 0.6667, 0.6667, 0.3519], ["H", 0.6667, 0.1667, 0.3519], ["H", 0.8333, 0.5, 0.3519], ["H", 0.0, 0.8333, 0.3519], ["H", 1.0, 0.3333, 0.3519], ["Ga", 0.0003, 0.5007, 0.0019], ["Ga", 0.1655, 0.8298, 0.0025], ["Ga", 0.0024, 0.0017, 0.0005], ["Ga", 0.1664, 0.3357, 0.9991], ["Ga", 0.3357, 0.6666, 0.0005], ["Ga", 0.3357, 0.1666, 0.0004], ["Ga", 0.5002, 0.5002, 0.9966], ["Ga", 0.6646, 0.8335, 0.9993], ["Ga", 0.5008, 0.9989, 0.9987], ["Ga", 0.6618, 0.3294, 0.9984], ["Ga", 0.8309, 0.666, 0.0017], ["Ga", 0.8346, 0.1674, 0.9999], ["N", 0.1678, 0.6652, 0.0154], ["N", 0.335, 0.9987, 0.0142], ["N", 0.17, 0.1699, 0.014], ["N", 0.335, 0.4981, 0.0139], ["N", 0.5003, 0.8351, 0.0143], ["N", 0.4999, 0.3345, 0.0134], ["N", 0.6652, 0.6677, 0.0135], ["N", 0.8337, 0.9988, 0.0138], ["N", 0.6668, 0.1666, 0.0133], ["N", 0.8298, 0.4962, 0.0136], ["N", 0.9978, 0.8333, 0.015], ["N", 0.9985, 0.3335, 0.0145], ["Ga", 0.1674, 0.6664, 0.0577], ["Ga", 0.3345, 0.0002, 0.057], ["Ga", 0.1676, 0.1678, 0.0568], ["Ga", 0.3339, 0.4992, 0.0564], ["Ga", 0.5, 0.8339, 0.0569], ["Ga", 0.5001, 0.3344, 0.0564], ["Ga", 0.6655, 0.6667, 0.0565], ["Ga", 0.833, 0.9994, 0.0568], ["Ga", 0.6666, 0.1668, 0.0565], ["Ga", 0.8323, 0.4987, 0.0569], ["Ga", 0.9993, 0.8336, 0.0576], ["Ga", 1.0, 0.333, 0.0572], ["N", 0.0, 0.5, 0.0712], ["N", 0.1667, 0.8333, 0.0712], ["N", 0.0, 0.0, 0.0712], ["N", 0.1667, 0.3333, 0.0712], ["N", 0.3333, 0.6667, 0.0712], ["N", 0.3333, 0.1667, 0.0712], ["N", 0.5, 0.5, 0.0712], ["N", 0.6667, 0.8333, 0.0712], ["N", 0.5, 0.0, 0.0712], ["N", 0.6667, 0.3333, 0.0712], ["N", 0.8333, 0.6667, 0.0712], ["N", 0.8333, 0.1667, 0.0712], ["Ga", 0.0, 0.5, 0.1142], ["Ga", 0.1667, 0.8333, 0.1142], ["Ga", 0.0, 0.0, 0.1142], ["Ga", 0.1667, 0.3333, 0.1142], ["Ga", 0.3333, 0.6667, 0.1142], ["Ga", 0.3333, 0.1667, 0.1142], ["Ga", 0.5, 0.5, 0.1142], ["Ga", 0.6667, 0.8333, 0.1142], ["Ga", 0.5, 0.0, 0.1142], ["Ga", 0.6667, 0.3333, 0.1142], ["Ga", 0.8333, 0.6667, 0.1142], ["Ga", 0.8333, 0.1667, 0.1142], ["N", 0.1667, 0.6667, 0.1283], ["N", 0.3333, 1.0, 0.1283], ["N", 0.1667, 0.1667, 0.1283], ["N", 0.3333, 0.5, 0.1283], ["N", 0.5, 0.8333, 0.1283], ["N", 0.5, 0.3333, 0.1283], ["N", 0.6667, 0.6667, 0.1283], ["N", 0.8333, 1.0, 0.1283], ["N", 0.6667, 0.1667, 0.1283], ["N", 0.8333, 0.5, 0.1283], ["N", 0.0, 0.8333, 0.1283], ["N", 1.0, 0.3333, 0.1283], ["Ga", 0.1667, 0.6667, 0.1713], ["Ga", 0.3333, 1.0, 0.1713], ["Ga", 0.1667, 0.1667, 0.1713], ["Ga", 0.3333, 0.5, 0.1713], ["Ga", 0.5, 0.8333, 0.1713], ["Ga", 0.5, 0.3333, 0.1713], ["Ga", 0.6667, 0.6667, 0.1713], ["Ga", 0.8333, 1.0, 0.1713], ["Ga", 0.6667, 0.1667, 0.1713], ["Ga", 0.8333, 0.5, 0.1713], ["Ga", 0.0, 0.8333, 0.1713], ["Ga", 1.0, 0.3333, 0.1713], ["N", 0.0, 0.5, 0.1854], ["N", 0.1667, 0.8333, 0.1854], ["N", 0.0, 0.0, 0.1854], ["N", 0.1667, 0.3333, 0.1854], ["N", 0.3333, 0.6667, 0.1854], ["N", 0.3333, 0.1667, 0.1854], ["N", 0.5, 0.5, 0.1854], ["N", 0.6667, 0.8333, 0.1854], ["N", 0.5, 0.0, 0.1854], ["N", 0.6667, 0.3333, 0.1854], ["N", 0.8333, 0.6667, 0.1854], ["N", 0.8333, 0.1667, 0.1854], ["Ga", 0.0, 0.5, 0.2284], ["Ga", 0.1667, 0.8333, 0.2284], ["Ga", 0.0, 0.0, 0.2284], ["Ga", 0.1667, 0.3333, 0.2284], ["Ga", 0.3333, 0.6667, 0.2284], ["Ga", 0.3333, 0.1667, 0.2284], ["Ga", 0.5, 0.5, 0.2284], ["Ga", 0.6667, 0.8333, 0.2284], ["Ga", 0.5, 0.0, 0.2284], ["Ga", 0.6667, 0.3333, 0.2284], ["Ga", 0.8333, 0.6667, 0.2284], ["Ga", 0.8333, 0.1667, 0.2284], ["N", 0.1667, 0.6667, 0.2424], ["N", 0.3333, 1.0, 0.2424], ["N", 0.1667, 0.1667, 0.2424], ["N", 0.3333, 0.5, 0.2424], ["N", 0.5, 0.8333, 0.2424], ["N", 0.5, 0.3333, 0.2424], ["N", 0.6667, 0.6667, 0.2424], ["N", 0.8333, 1.0, 0.2424], ["N", 0.6667, 0.1667, 0.2424], ["N", 0.8333, 0.5, 0.2424], ["N", 0.0, 0.8333, 0.2424], ["N", 1.0, 0.3333, 0.2424], ["H", 0.3333, 1.0, 0.2649], ["H", 0.1667, 0.1667, 0.2649], ["H", 0.3333, 0.5, 0.2649], ["H", 0.5, 0.8333, 0.2649], ["H", 0.6667, 0.6667, 0.2649], ["H", 0.6667, 0.1667, 0.2649], ["H", 0.8333, 0.5, 0.2649], ["H", 0.0, 0.8333, 0.2649], ["H", 1.0, 0.3333, 0.2649], ["O", 0.2817, 0.486, 0.9094], ["Ta", 0.3078, 0.9738, 0.6837], ["Ta", 0.8162, 0.0608, 0.6878], ["Mg", 0.5098, 0.6619, 0.9357], ["N", 0.0236, 0.8288, 0.9099], ["O", 0.8538, 0.2343, 0.7152], ["O", 0.5788, 0.4045, 0.833], ["O", 0.6593, 0.4805, 0.7749], ["O", 0.373, 0.4464, 0.7932], ["O", 0.9891, 0.3437, 0.8968], ["Ta", 0.9489, 0.3991, 0.6849], ["Ta", 0.8145, 0.3317, 0.8891], ["Ta", 0.9754, 0.6543, 0.9365], ["N", 0.1343, 0.8202, 0.9615], ["N", 0.0574, 0.2622, 0.7646], ["N", 0.043, 0.0358, 0.9588], ["O", 0.7588, 0.2012, 0.8514], ["O", 0.6051, 0.4342, 0.7107], ["O", 0.8867, 0.5136, 0.7014], ["Mg", 0.7751, 0.5033, 0.7402], ["N", 0.6638, 0.1437, 0.9098], ["O", 0.8644, 0.2902, 0.8009], ["O", 0.3588, 0.7611, 0.81], ["O", 0.0888, 0.33, 0.8393], ["O", 0.2898, 0.5609, 0.8586], ["Ta", 0.5451, 0.0259, 0.7387], ["O", 0.1246, 0.4767, 0.7021], ["N", 0.5689, 0.6563, 0.8369], ["N", 0.6288, 0.7155, 0.7811], ["N", 0.1884, 0.0217, 0.7056], ["N", 0.8631, 0.2054, 0.6601], ["Mg", 0.1744, 0.2899, 0.8043], ["O", 0.4509, 0.954, 0.6545], ["O", 0.5239, 0.5159, 0.9571], ["N", 0.3228, 0.0018, 0.9108], ["Ta", 0.7047, 0.1068, 0.8139], ["O", 0.1218, 0.2004, 0.9017], ["N", 0.6873, 0.1469, 0.7649], ["Ta", 0.8024, 0.8252, 0.7525], ["O", 0.8088, 0.685, 0.662], ["O", 0.7111, 0.6721, 0.9083], ["N", 0.5078, 0.8579, 0.7556], ["O", 0.2701, 0.5895, 0.7564], ["O", 0.8385, 0.4845, 0.9162], ["O", 0.6247, 0.0029, 0.7008], ["Ta", 0.8899, 0.2808, 0.7587], ["Ta", 0.2156, 0.8361, 0.8887], ["Mg", 0.9592, 0.3944, 0.8338], ["O", 0.7791, 0.9442, 0.7291], ["O", 0.7943, 0.0099, 0.7997], ["Mg", 0.3032, 0.4822, 0.6853], ["O", 0.5179, 0.7593, 0.8973], ["N", 0.7964, 0.6968, 0.7242], ["O", 0.6245, 0.9148, 0.8399], ["O", 0.5102, 0.0406, 0.8095], ["O", 0.0219, 0.5307, 0.9604], ["O", 0.3551, 0.8416, 0.7036], ["Ta", 0.649, 0.6114, 0.6905], ["O", 0.1405, 0.871, 0.8529], ["Ta", 0.1841, 0.5233, 0.9391], ["N", 0.5217, 0.6762, 0.6999], ["Ta", 0.8546, 0.838, 0.8957], ["Ta", 0.1817, 0.938, 0.7552], ["N", 0.8725, 0.858, 0.8525], ["Ta", 0.6957, 0.0093, 0.9351], ["O", 0.9999, 0.0223, 0.6556], ["N", 0.8363, 0.9909, 0.9114], ["O", 0.145, 0.6635, 0.9114], ["O", 0.381, 0.1013, 0.8455], ["O", 0.0114, 0.5068, 0.6516], ["N", 0.3336, 0.6491, 0.9596], ["Ta", 0.4874, 0.813, 0.6808], ["Ta", 0.7253, 0.8279, 0.8223], ["O", 0.5273, 0.0168, 0.9575], ["Ta", 0.1836, 0.3672, 0.8761], ["Mg", 0.9716, 0.7265, 0.6938], ["Ta", 0.0111, 0.1635, 0.9368], ["O", 0.8768, 0.4656, 0.86], ["O", 0.3716, 0.0041, 0.7522], ["Ta", 0.3315, 0.9197, 0.8251], ["O", 0.0099, 0.9636, 0.7512], ["N", 0.5114, 0.4656, 0.6612], ["Ta", 0.522, 0.3016, 0.6787], ["O", 0.9355, 0.465, 0.7541], ["O", 0.3589, 0.6621, 0.6558], ["O", 0.1929, 0.3219, 0.656], ["N", 0.1292, 0.3393, 0.958], ["O", 0.8817, 0.8209, 0.7962], ["N", 0.5498, 0.3075, 0.8987], ["N", 0.1725, 0.8854, 0.7969], ["Ta", 0.5597, 0.5185, 0.8016], ["O", 0.4852, 0.1377, 0.7029], ["O", 0.2589, 0.2993, 0.7091], ["Ta", 0.0379, 0.9165, 0.8235], ["Ta", 0.5176, 0.1616, 0.9293], ["Ta", 0.4588, 0.7315, 0.8595], ["Ta", 0.4617, 0.2796, 0.8612], ["Ta", 0.1643, 0.151, 0.6768], ["O", 0.2511, 0.149, 0.7635], ["Ta", 0.4255, 0.6986, 0.7779], ["O", 0.3402, 0.1328, 0.9595], ["O", 0.6657, 0.3176, 0.6561], ["O", 0.1528, 0.8353, 0.6596], ["Ta", 0.1294, 0.1757, 0.7403], ["O", 0.627, 0.3114, 0.9576], ["O", 0.1123, 0.0996, 0.8197], ["Mg", 0.1255, 0.6007, 0.7357], ["O", 0.3202, 0.3247, 0.8619], ["O", 0.0997, 0.767, 0.7331], ["N", 0.3534, 0.8408, 0.8626], ["O", 0.6829, 0.8941, 0.6594], ["Mg", 0.6534, 0.4854, 0.9327], ["N", 0.3353, 0.1525, 0.658], ["O", 0.0023, 0.1192, 0.7044], ["Ta", 0.1729, 0.98, 0.9411], ["N", 0.838, 0.1454, 0.9583], ["O", 0.8347, 0.6435, 0.9609], ["O", 0.6406, 0.8392, 0.9586]]}, "definitions": "The barrier for holes is the channel's valence edge less the insulator's, and that for electrons is the insulator's conduction edge less the channel's. By our own rule, the glass's valence edge passes over one filled level for every 20 anions, which in oxides usually puts it 0.2 to 0.7 eV under the highest, and with nitrogen can put it further. Its conduction edge passes over up to as many empty levels that are spread over fewer than ten atoms.", "run_times": ["r²SCAN and HSE06 on the channel's crystal (4 atoms): 11 s on 16 vCPUs (Intel Xeon).", "melt, quench and vibrations of the glass with PET-MAD, 6 runs (102 atoms): 1,471 to 2,422 s each on 4 vCPUs (AMD EPYC, Intel Xeon).", "r²SCAN relaxation of the glass in the DFT code, 6 runs (102 atoms): 153 to 672 s each on 16 vCPUs (AMD EPYC, Intel Xeon).", "levels of the glass in the DFT code, once with HSE06 and twice with dielectric-dependent PBE0, 6 runs (102 atoms): 241 to 508 s each on 16 vCPUs (AMD EPYC, Intel Xeon).", "melt and quench of the insulator on the channel with PET-MAD, 10 runs (286 atoms): 893 to 1,789 s each on 16 vCPUs (AMD EPYC, Intel Xeon).", "r²SCAN relaxation of the stack in the DFT code, 10 runs (376 atoms): 402 to 567 s each on 16 vCPUs (AMD EPYC, Intel Xeon)."]}